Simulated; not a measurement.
{"material": "amorphous SiO₂/largely crystalline HfO₂ with an oxide layer of Ac, at 3.6×10¹⁴ cations/cm²", "family": "thinner and thicker dipole layers between amorphous silica and largely crystalline hafnia", "design": {"dopant": "Ac", "codopant": null, "share": 50, "cations": 4}, "added_cations_1e14_per_cm2": {"Ac": 3.63}, "method": "Learned potentials made this structure. NEP89 quenched the two films, and PET-MAD relaxed them, and then, with every mass set to 25 u, melted the middle of the stack at 5000 K, held it at 3200 K for 4.5 ps, cooled it to 1400 K in 9 ps and then to 100 K, and relaxed it. r²SCAN at 500 eV (PAW, Γ point, dipole correction) then relaxed it for up to 12 steps, towards 0.12 eV/Å. Atoms tagged 0 stayed where the potentials put them, and those tagged 2 moved as one body. The undoped stacks' and crystalline oxides' values were calculated beforehand in the DFT code, with the same PAW files. A threshold shift is the vacuum step of a blank, which is the same stack with a layer of HfO₂, less this stack's. The blank's layer has as many cations as this one. What HSE06 adds to the blank is taken from a blank with eight. No cell was tested for whether bonds still join the silica to the hafnia.", "check_against_measurements": "At this dose the method failed its check. With La, Al and Y, mean shifts from the blank were 0.165 V off, where predicting no shift gives 0.166, though the three came out in the measured order. From the stack with no layer, which wasn't the check's zero, they were 0.05 V off. The measured values were interpolated or scaled from other doses, and the other elements and quantities are unchecked at this one. No measured shift was compared for Ac.", "limits": "There is no silicon channel, gate metal or fixed charge, and the layer was put at the interface by hand. The potentials have no explicit long-range electrostatics. PET-MAD's energies favour large dipoles more than r²SCAN's do, so it probably exaggerates differences between layers. The slab's free faces can set its gap. The melt's height is fixed by an assumed volume for each oxide, which the added thickness mostly repeats.", "note": "This is one small glass. Its step scatters from glass to glass by 0.6 to 1.2 V, depending on the layer, so only the mean of many is a prediction. A state's shares are as the DFT code divides it among the atoms, and another division would give other shares.", "zero_of_the_shifts": "The blank only adds HfO₂ to HfO₂, which should shift nothing, yet its vacuum step lies 0.21 ± 0.05 V from that of the stack with no layer, for an unknown cause. So the zero of these shifts is unsure by about that much, and those from the blank were mostly more negative than the measured ones.", "threshold_shift_of_all_cells_V": {"mean": -0.321, "standard_error": 0.074, "cells": 128, "mean_from_the_stack_with_no_layer": -0.108}, "r2SCAN": {"vacuum_step_hafnia_less_silica_eV": -1.082, "slab_gap_eV": 4.135, "highest_filled_state_shares": {"O": 0.95, "Si": 0.01, "Hf": 0.04, "Ac": 0.01}, "lowest_empty_state_shares": {"O": 0.48, "Si": 0.0, "Hf": 0.5, "Ac": 0.01}, "threshold_shift_V": -0.107, "largest_force_left_eV_per_angstrom": 0.082, "dopants": {"Ac": {"effective_coordination_number": 5.66, "oxygen_bond_angstrom": 2.569, "share_of_its_oxygens_on_Si": 0.19, "share_of_its_oxygens_on_Hf": 0.9}}, "Si_O_Si_bridges": 44, "oxygens_on_one_Si": 8, "O_O_bonds": 0}, "structure_from_the_learned_potentials": {"cell_angstrom": [10.5, 10.5, 28.0], "elements": "O O Si O O O O O O O Si O O O Si Si O O Si Si O O Si Si O O Si O Si Si O Si Si Si Si Si O Si Si O Si O Si O O O O O Si O O O O O O Si O O O O O O O Si O O Si O O O O O O Hf Hf Hf O O O Hf O O O O O Hf O O O Hf Hf Hf O O O Hf O O O O O Hf O O O O O O O Hf O O O O Hf O Hf O O Hf Hf O O O Hf O O O O O Hf O Hf Hf Hf Hf O Hf O O O Hf O Hf O Ac O O O Ac Ac Ac O O", "tags": "1010001011010010111101101000001110001111111110101111000010000010000101112211222121112211111212222121121221212212111112122111222222211112111222211111111111", "positions_angstrom": [[8.447, 8.755, 9.941], [10.096, 2.97, 5.994], [1.223, 9.446, 11.15], [10.276, 7.886, 8.117], [8.275, 9.634, 7.473], [0.673, 5.413, 7.235], [8.17, 4.239, 10.393], [6.567, 9.819, 5.328], [1.259, 6.314, 9.667], [1.029, 0.157, 12.218], [7.968, 6.648, 6.342], [3.059, 6.1, 14.71], [10.433, 0.871, 7.538], [6.603, 4.826, 8.335], [6.427, 7.292, 11.959], [10.237, 1.318, 5.983], [5.208, 2.147, 12.922], [9.345, 2.098, 13.116], [8.798, 1.392, 11.792], [1.551, 5.096, 10.704], [8.426, 7.992, 5.487], [3.482, 1.714, 11.004], [6.384, 2.929, 12.049], [3.906, 7.888, 7.893], [2.649, 8.757, 11.458], [9.047, 0.356, 5.359], [1.273, 0.52, 8.369], [5.052, 3.951, 6.513], [8.095, 9.594, 5.861], [8.754, 8.41, 8.425], [5.722, 3.908, 10.896], [4.012, 8.039, 10.928], [3.131, 2.59, 9.664], [2.573, 0.771, 5.829], [4.541, 2.48, 6.964], [5.128, 10.182, 5.994], [5.436, 8.544, 11.595], [1.559, 0.082, 13.766], [8.914, 8.807, 11.474], [7.943, 7.832, 12.35], [6.746, 4.866, 9.976], [3.997, 6.477, 11.306], [3.608, 2.007, 12.6], [2.739, 4.121, 10.091], [3.001, 3.453, 12.906], [2.347, 10.496, 7.265], [7.25, 1.738, 11.433], [4.578, 6.407, 7.744], [9.543, 3.482, 9.989], [0.212, 4.213, 10.798], [6.649, 6.331, 10.664], [9.569, 1.926, 10.455], [7.896, 7.128, 7.912], [5.435, 1.147, 6.676], [3.135, 2.264, 6.168], [9.962, 4.317, 6.956], [8.791, 10.297, 12.016], [4.354, 2.448, 8.57], [2.32, 7.533, 7.654], [6.473, 6.124, 5.985], [8.878, 5.3, 6.232], [1.109, 0.936, 5.148], [4.117, 8.439, 9.376], [0.96, 6.769, 8.129], [9.624, 3.639, 8.403], [4.681, 8.892, 6.879], [5.628, 5.337, 7.136], [1.815, 1.912, 9.004], [3.78, 10.468, 5.07], [10.499, 8.385, 11.548], [0.881, 1.074, 14.871], [1.07, 9.972, 9.616], [5.769, 5.792, 20.92], [7.024, 2.29, 22.501], [9.934, 2.571, 14.932], [5.426, 2.394, 18.656], [8.492, 5.794, 21.106], [5.77, 2.291, 20.919], [5.732, 0.541, 22.876], [6.276, 2.964, 14.978], [5.73, 7.547, 22.875], [8.117, 3.262, 15.789], [5.011, 8.984, 15.625], [0.212, 4.33, 14.854], [0.477, 4.043, 22.868], [9.608, 7.542, 21.394], [5.324, 3.309, 16.842], [2.288, 5.272, 17.644], [9.898, 4.064, 19.213], [5.506, 7.149, 15.28], [6.941, 9.98, 16.09], [7.026, 9.289, 22.501], [7.389, 2.372, 18.621], [3.244, 2.293, 21.115], [5.772, 9.288, 20.918], [9.607, 4.042, 21.393], [0.478, 0.542, 22.868], [6.94, 7.662, 18.871], [8.494, 9.292, 21.107], [4.615, 4.157, 19.261], [10.379, 6.96, 16.644], [4.356, 7.545, 21.406], [1.785, 5.665, 12.224], [8.174, 7.541, 22.924], [2.919, 4.043, 22.928], [9.671, 7.503, 19.231], [5.731, 4.045, 22.876], [2.734, 2.753, 16.595], [8.171, 4.043, 22.92], [1.769, 9.291, 22.501], [3.946, 1.104, 18.801], [0.477, 7.542, 22.868], [7.598, 5.356, 17.864], [10.237, 2.253, 17.182], [9.96, 0.206, 17.351], [8.485, 9.183, 17.465], [8.592, 3.57, 17.809], [0.52, 5.786, 20.912], [8.686, 0.463, 15.739], [1.77, 5.79, 22.5], [7.026, 5.792, 22.501], [3.082, 0.819, 13.598], [1.253, 9.881, 17.494], [5.892, 1.04, 15.374], [9.607, 0.543, 21.395], [3.242, 9.295, 21.115], [2.918, 0.543, 22.93], [3.243, 5.794, 21.114], [0.517, 2.29, 20.913], [8.173, 0.541, 22.923], [4.358, 0.543, 21.407], [4.182, 7.342, 19.296], [5.603, 6.1, 18.818], [3.744, 5.306, 12.963], [7.465, 9.551, 19.209], [4.358, 4.045, 21.404], [7.09, 3.704, 13.25], [3.604, 4.511, 16.276], [6.282, 10.491, 17.927], [0.519, 9.288, 20.913], [8.49, 2.292, 21.107], [1.771, 2.292, 22.5], [2.916, 7.543, 22.929], [8.623, 7.097, 17.554], [4.936, 6.087, 16.877], [0.691, 6.614, 14.344], [1.683, 9.121, 14.4], [7.309, 7.694, 15.81], [4.865, 4.423, 14.599], [1.589, 3.167, 18.72], [1.503, 7.4, 18.56], [3.302, 0.376, 16.372], [9.206, 0.309, 19.235], [5.745, 6.604, 13.3]]}, "structure_after_r2SCAN": {"cell_angstrom": [10.5, 10.5, 28.0], "elements": "O O Si O O O O O O O Si O O O Si Si O O Si Si O O Si Si O O Si O Si Si O Si Si Si Si Si O Si Si O Si O Si O O O O O Si O O O O O O Si O O O O O O O Si O O Si O O O O O O Hf Hf Hf O O O Hf O O O O O Hf O O O Hf Hf Hf O O O Hf O O O O O Hf O O O O O O O Hf O O O O Hf O Hf O O Hf Hf O O O Hf O O O O O Hf O Hf Hf Hf Hf O Hf O O O Hf O Hf O Ac O O O Ac Ac Ac O O", "tags": "1010001011010010111101101000001110001111111110101111000010000010000101112211222121112211111212222121121221212212111112122111222222211112111222211111111111", "positions_angstrom": [[8.504, 8.814, 9.933], [10.096, 2.97, 5.994], [1.287, 9.539, 11.175], [10.276, 7.886, 8.117], [8.275, 9.634, 7.473], [0.673, 5.413, 7.235], [8.204, 4.271, 10.38], [6.567, 9.819, 5.328], [1.214, 6.308, 9.656], [1.08, 0.265, 12.218], [7.968, 6.648, 6.342], [3.102, 6.252, 14.557], [10.433, 0.871, 7.538], [6.603, 4.826, 8.335], [6.496, 7.369, 11.863], [10.237, 1.318, 5.983], [5.223, 2.255, 12.829], [9.395, 2.244, 12.974], [8.806, 1.443, 11.736], [1.556, 5.089, 10.669], [8.426, 7.992, 5.487], [3.466, 1.735, 10.98], [6.404, 2.988, 11.961], [3.906, 7.888, 7.893], [2.728, 8.872, 11.465], [9.047, 0.356, 5.359], [1.273, 0.52, 8.369], [5.052, 3.951, 6.513], [8.095, 9.594, 5.861], [8.754, 8.41, 8.425], [5.728, 3.966, 10.819], [4.065, 8.137, 10.892], [3.121, 2.602, 9.643], [2.573, 0.771, 5.829], [4.541, 2.48, 6.964], [5.128, 10.182, 5.994], [5.519, 8.634, 11.497], [1.604, 0.224, 13.78], [8.979, 8.879, 11.462], [8.004, 7.889, 12.304], [6.785, 4.907, 9.954], [4.049, 6.573, 11.224], [3.627, 2.101, 12.56], [2.754, 4.149, 10.027], [2.995, 3.538, 12.828], [2.347, 10.496, 7.265], [7.252, 1.763, 11.382], [4.578, 6.407, 7.744], [9.558, 3.479, 9.981], [0.248, 4.166, 10.792], [6.72, 6.397, 10.585], [9.558, 1.906, 10.368], [7.896, 7.128, 7.912], [5.435, 1.147, 6.676], [3.135, 2.264, 6.168], [9.962, 4.317, 6.956], [8.826, 10.356, 12.028], [4.354, 2.448, 8.57], [2.32, 7.533, 7.654], [6.473, 6.124, 5.985], [8.878, 5.3, 6.232], [1.109, 0.936, 5.148], [4.114, 8.521, 9.336], [0.96, 6.769, 8.129], [9.624, 3.639, 8.403], [4.681, 8.892, 6.879], [5.628, 5.337, 7.136], [1.808, 1.929, 8.974], [3.78, 10.468, 5.07], [10.566, 8.467, 11.576], [0.889, 1.226, 14.851], [1.089, 9.994, 9.625], [5.839, 6.342, 20.699], [7.094, 2.84, 22.281], [9.978, 2.792, 14.779], [5.533, 2.847, 18.541], [8.562, 6.344, 20.886], [5.84, 2.84, 20.699], [5.802, 1.091, 22.656], [6.373, 3.218, 14.866], [5.8, 8.097, 22.655], [8.213, 3.627, 15.619], [5.142, 9.278, 15.389], [0.314, 4.508, 14.691], [0.547, 4.592, 22.647], [9.678, 8.092, 21.174], [5.474, 3.662, 16.698], [2.379, 5.577, 17.452], [9.947, 4.55, 18.991], [5.632, 7.448, 15.099], [7.082, 10.275, 15.85], [7.096, 9.839, 22.281], [7.477, 2.737, 18.47], [3.314, 2.843, 20.895], [5.842, 9.837, 20.697], [9.677, 4.592, 21.173], [0.548, 1.092, 22.648], [7.011, 8.109, 18.658], [8.564, 9.841, 20.887], [4.721, 4.65, 19.054], [10.431, 7.198, 16.523], [4.426, 8.095, 21.185], [1.824, 5.726, 12.135], [8.244, 8.09, 22.704], [2.989, 4.592, 22.707], [9.707, 8.03, 19.052], [5.801, 4.594, 22.656], [2.934, 2.991, 16.513], [8.241, 4.592, 22.699], [1.839, 9.841, 22.28], [4.203, 1.432, 18.88], [0.547, 8.092, 22.648], [7.633, 5.736, 17.711], [10.279, 2.601, 17.016], [10.11, 0.546, 17.114], [8.609, 9.558, 17.222], [8.649, 3.952, 17.627], [0.59, 6.336, 20.691], [8.772, 0.843, 15.522], [1.84, 6.34, 22.279], [7.096, 6.342, 22.28], [3.122, 0.946, 13.606], [1.396, 10.226, 17.404], [5.987, 1.316, 15.193], [9.677, 1.093, 21.175], [3.312, 9.845, 20.895], [2.988, 1.093, 22.71], [3.312, 6.344, 20.893], [0.587, 2.84, 20.693], [8.243, 1.091, 22.702], [4.428, 1.093, 21.186], [4.259, 7.848, 19.044], [5.674, 6.568, 18.604], [3.771, 5.392, 12.865], [7.587, 9.993, 18.961], [4.428, 4.594, 21.184], [7.153, 3.825, 13.087], [3.712, 4.8, 16.128], [6.358, 10.81, 17.645], [0.589, 9.837, 20.693], [8.56, 2.841, 20.886], [1.841, 2.842, 22.279], [2.986, 8.092, 22.708], [8.701, 7.462, 17.398], [5.019, 6.419, 16.666], [0.715, 6.812, 14.2], [1.712, 9.253, 14.378], [7.432, 7.992, 15.628], [4.897, 4.545, 14.419], [1.641, 3.516, 18.516], [1.594, 7.736, 18.426], [3.559, 0.598, 16.385], [9.319, 0.752, 18.978], [5.816, 6.709, 13.198]]}, "run_times": ["melt and quench of 2 cells with the learned potential PET-MAD, 64 runs (154 atoms): 1,925 to 4,629 s each on 4 vCPUs (AMD EPYC, Intel Xeon).", "r²SCAN relaxation, 128 runs (154 atoms): 229 to 1,231 s each on 16 vCPUs (AMD EPYC, Intel Xeon).", "HSE06 single point, 4 runs (154 atoms): 626 to 1,275 s each on 16 vCPUs (AMD EPYC)."]}